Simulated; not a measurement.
{"formula": "Y8C3NS4", "space_group": "R-3m", "property": "plasma frequency and Fermi velocity", "method": {"name": "r²SCAN", "program": "The DFT code and BoltzTraP2 26.3.1", "known_error": "In our tests on 28 metals, its plasma frequencies missed the measured ones by 13% in the median and were mostly too high, most of all in the magnets Fe and FeSn, at 1.7 and 2.6 times the measured."}, "notes": ["BoltzTraP2 interpolated the bands from 85 irreducible k-points. The sums over the Fermi surface are at 300 K, without spin–orbit coupling. The plasma frequency is Drude's, unscreened. All electrons are taken to have one mean free path λ, which isn't calculated. Correlations that make electrons heavier are left out."], "structure": {"cell": {"a": 7.39, "c": 18.93}, "sites": [["Y", "6c", 0, 0, 0.2381], ["Y", "18h", 0.1661, 0.8339, 0.0963], ["C", "9d", 0.5, 0, 0.5], ["N", "3b", 0, 0, 0.5], ["S", "3a", 0, 0, 0], ["S", "9e", 0.5, 0, 0]], "relaxed_in": "r²SCAN", "starting_structure": "a calculated one from the Alexandria database"}, "values": {"plasma_frequency_eV": 3.12, "rms_fermi_velocity_1e5_m_per_s": 7.01, "resistivity_times_mean_free_path_1e-16_ohm_m2": 35.8, "lowest_plasma_frequency_eV": 2.97, "highest_plasma_frequency_eV": 3.19, "resistivity_times_mean_free_path_along_best_axis_1e-16_ohm_m2": 34.6, "resistivity_times_mean_free_path_along_worst_axis_1e-16_ohm_m2": 38.6}, "ground_state": {"method": "r²SCAN", "program": "dft", "energy_above_hull_meV_per_atom": 0, "magnetic_order": "none"}, "notes_on_the_results": {"notes": ["The plasma frequency is 3.19 eV in the ab plane and 2.97 along c, with a root mean square of 3.12. On their own k-mesh, these sums have 0.14 states per eV and atom at the Fermi level.", "The resistivity times λ is 34.6 × 10⁻¹⁶ Ω m² in the ab plane and 38.6 along c, with a harmonic mean of 35.8."]}, "run_times": {"this_property": ["r²SCAN single point with band energies, 3 runs (16 atoms, 196 k-points): from 8 s (bands at 40 k-points) to 32 s (bands at 320 k-points) on 16 vCPUs (AMD EPYC), summing to 51 s.", "BoltzTraP2, band interpolation and Boltzmann transport, 2 runs (16 atoms, 3 bands): 3 s (40 irreducible k-points) and 3 s (85 irreducible k-points) on 4 vCPUs (Intel Xeon).", "Together these used 14 vCPU-minutes."]}}